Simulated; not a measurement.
{"material": "amorphous Hf₇₈Mg₂₂ oxide", "nominal_atomic_percent": {"Hf": 28.06, "Mg": 7.91, "O": 64.03}, "how_its_cells_were_made": "The learned potential PET-MAD-S 1.6 cooled 6 melts of about 100 atoms (starting temperature 4200 to 4400 K) at 93 to 280 K/ps, with its pressure corrected to DFT's, to 45% of their starting temperature, and then to 300 K in a few ps. VASP, in r²SCAN+rVV10 without spin, then relaxed each glass's atoms and volume at 0 K. Springs kept the hot anions from pairing. So fast a quench leaves more disorder than a real glass has, and the composition may really crystallise or unmix.", "cell": "Number 5 of 6. One cell's values scatter about the glass's.", "atoms_in_the_cell": {"Hf": 28, "Mg": 8, "O": 64}, "structure": {"method": "A learned potential's quench, last relaxed in r²SCAN+rVV10 by our DFT code.", "cubic_cell_side_angstrom": 10.783, "positions_angstrom": {"Hf": [[3.76, 4.1, 1.7], [2.69, 0.81, 7.72], [8.18, 8.58, 7.74], [3.11, 8.57, 4.64], [7.62, 0.8, 8.62], [8.07, 1.33, 1.15], [4.37, 6.7, 9.99], [1.77, 3.77, 9.38], [4.8, 2.1, 9.94], [10.45, 4.4, 1.13], [0.01, 10.5, 6.81], [7.98, 8.07, 0.29], [9.58, 6.91, 2.78], [2.64, 9.31, 10.08], [2.62, 4.02, 4.76], [1.73, 1.8, 1.51], [9.6, 5.68, 8.61], [5.77, 6.63, 2.69], [6.44, 3.14, 3.73], [2.11, 6.36, 7.52], [5.53, 6.3, 6.43], [7.12, 4.68, 0.39], [10.66, 0.53, 9.94], [8.23, 9.7, 3.1], [10.44, 3.0, 6.57], [5.54, 10.21, 5.72], [0.61, 9.47, 1.91], [4.93, 2.66, 6.48]], "Mg": [[2.32, 6.82, 2.1], [8.13, 1.29, 5.28], [5.75, 10.0, 10.71], [10.44, 1.79, 3.7], [2.57, 0.93, 4.45], [8.12, 5.28, 5.4], [10.67, 7.42, 5.68], [7.5, 3.65, 7.8]], "O": [[9.59, 6.25, 4.6], [3.49, 5.36, 6.27], [9.98, 8.84, 3.54], [5.25, 3.98, 10.61], [6.38, 5.98, 4.48], [4.0, 10.37, 4.39], [10.73, 4.76, 9.95], [2.89, 5.39, 9.29], [8.21, 3.34, 4.57], [0.9, 2.17, 10.35], [3.96, 6.05, 1.12], [9.9, 0.1, 0.97], [0.41, 5.91, 2.18], [2.78, 2.63, 3.14], [7.91, 4.7, 9.38], [9.15, 4.55, 7.0], [0.14, 6.79, 7.61], [8.91, 1.59, 9.97], [8.46, 3.34, 1.11], [1.6, 10.71, 0.51], [8.51, 2.0, 7.23], [1.89, 10.48, 6.07], [0.62, 1.64, 7.77], [4.44, 8.62, 10.73], [8.76, 5.79, 1.23], [10.11, 1.08, 5.51], [4.81, 8.29, 5.97], [1.7, 8.2, 0.66], [5.43, 6.47, 8.39], [7.29, 9.92, 1.3], [1.31, 10.21, 8.66], [1.94, 4.06, 0.77], [9.68, 8.92, 6.39], [6.46, 1.03, 10.45], [9.45, 10.38, 8.46], [7.53, 6.97, 6.78], [7.0, 10.18, 7.23], [8.85, 7.39, 9.33], [1.16, 0.48, 3.04], [4.66, 3.55, 4.62], [5.89, 4.59, 2.28], [8.72, 0.88, 3.14], [2.92, 5.21, 3.24], [6.41, 6.67, 0.42], [3.81, 0.22, 9.5], [4.52, 0.58, 7.0], [7.25, 9.31, 9.59], [3.35, 2.66, 8.55], [6.11, 2.27, 8.26], [1.87, 7.49, 5.83], [6.44, 1.9, 2.25], [0.64, 3.36, 4.9], [1.06, 4.33, 7.55], [4.28, 7.67, 3.31], [2.93, 2.26, 6.0], [7.22, 9.98, 4.69], [0.06, 2.77, 2.12], [1.73, 8.43, 3.23], [2.91, 7.8, 8.74], [9.76, 8.33, 1.13], [6.17, 1.59, 5.28], [6.18, 4.35, 6.6], [7.55, 7.71, 2.6], [3.66, 2.13, 0.8]]}}, "density": {"method": "The volume that VASP's r²SCAN+rVV10 gave after the learned potential's quench.", "known_error": "It was 4% from the measured density (root mean square) in 45 oxide glasses and dense films.", "g_per_cm3": 8.23}, "thermal_conductivity": {"method": "Calculated by the harmonic theory of Allen and Feldman, in r²SCAN+rVV10 without spin, by our plane-wave PAW DFT code. That relaxed the cell's atoms again at its volume, to 0.003 eV/Å, and found its force constants by perturbation theory, at 500 eV and Γ. They were interpolated to 4×4×4 wavevectors, with the long-ranged forces of the Born charges. A mode's diffusivity sums its couplings to the others by the heat flux, and we gave that sum's delta function a Gaussian's standard deviation of 1.1 meV, which is four spacings of the lower half of the modes. The modes have Bose–Einstein statistics, and the structure is frozen at every temperature. Anharmonicity, the long free paths of sound waves, any electrons' heat and a film's interfaces are left out.", "known_error": "It usually reads low, and it failed its check on films. For about 55 bulk oxide glasses at room temperature, it gave a median 0.8 of the measured value, and 0.65 to 1.1 for eight in ten. About a quarter of those were measured as diffusivities, which we multiplied by our own heat capacities. For 19 oxide and nitride films the median was 0.8 too, but that range was 0.5 to 1.6, and it predicted the changes between one laboratory's films no better than assuming none. In–Zn and In–Ga–Zn oxides read 0.45 to 0.75, and no oxide of Hf or Zr could be checked. Other temperatures are nearly unchecked, and the cold values can be much lower still, as Si₃N₄'s was at 100 K.", "at_300_k_w_per_m_k": 0.83, "along_x_y_and_z_at_300_k_w_per_m_k": [0.845, 0.813, 0.831], "by_temperature_w_per_m_k": {"100 K": 0.404, "150 K": 0.562, "200 K": 0.681, "250 K": 0.768, "300 K": 0.83, "400 K": 0.907, "500 K": 0.949, "600 K": 0.975}}, "dielectric_response": {"method": "Perturbation theory in r²SCAN+rVV10 by our DFT code, on a shifted 2×2×2 mesh, with the ions' part from the harmonic modes at Γ. One soft mode can dominate that part in a cell.", "known_error": "These weren't themselves checked against measurements. In 356 oxide cells both constants were a median 2% above those of a method in VASP, whose static constant erred by about 25% against measured oxides. That one was 1.6 to 1.8 times too high for five of nine films with much La or Zr, and only 0.4 to 0.6 of the four highest measured constants, those of Nb₂O₅, SrTa₂O₆, LaLuO₃ and a bismuth borate.", "electronic_dielectric_constant": 4.01, "static_dielectric_constant": 17.1, "mean_born_charges_e": {"Hf": 4.84, "Mg": 2.19, "O": -2.39}}, "notes_on_the_results": {"remarks": ["2 of the 6 melts showed Bragg peaks at first, and ended amorphous only when cooled again, faster."]}, "run_times": ["r²SCAN+rVV10 relaxation, perturbation theory with a field and Allen–Feldman sums in our DFT code (100 atoms): 883 s on 16 vCPUs (AMD EPYC)."]}